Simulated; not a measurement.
{"formula": "InGeSe", "space_group": "R-3m", "property": "point defect", "of": {"defect": "F on Se's site"}, "method": {"name": "r²SCAN+rVV10 supercell at one k-point, searched from several starting structures in PBEsol, corrected for its size, and set against HSE06's band edges", "program": "VASP 6.6.1, with our DFT code for the band edges and the permittivity, and pydefect 0.10.1 for the correction", "known_error": "Twenty donors' levels were 0.15 eV from measured ones on average, but the seven deeper than 0.1 eV were 0.4 off and the worst 1.4; formation energies were 0.5 eV off for Schottky and Frenkel pairs, nearly all in halides, and a like calculation of neutral oxygen vacancies was 0.8 eV off."}, "notes": ["Charges from +1 to −1 were calculated, in a supercell of 48 atoms whose images lie 10.6 Å apart. There, at one mean-value k-point, away from Γ, VASP relaxed eleven defect structures with PBEsol, and then, with r²SCAN+rVV10, the best at each charge that the defect held. A relaxation stops, often at its first step in the second functional, once it is predicted to gain under 4 meV more in the first or 8 meV in the second, and that gain is counted. One that runs out of steps may have up to 50 meV left. The size correction (after Kumagai and Oba) uses a static permittivity of 8.6 to 12.0 by axis, from our DFT code's perturbation theory with r²SCAN. That functional gives this crystal a direct gap of only 0.43 eV, so the permittivity is a rough one, from a coarse k-mesh that avoids the points of high symmetry.", "F₂ is taken as no richer than at 1000 K and 1 bar, and all else is at 0 K.", "Only the nearest neighbours are listed, so longer bonds may be left out."], "caution": "The crystal's structure or ground state is in some doubt; see the notes after the results.", "structure": {"cell": {"a": 4.016, "c": 35.146}, "sites": [["In", "6c", 0, 0, 0.2529], ["Ge", "6c", 0, 0, 0.1784], ["Se", "6c", 0, 0, 0.3779]], "relaxed_in": "r²SCAN+rVV10", "starting_structure": "a calculated one from the Alexandria database"}, "values": {"host_band_gap_eV": 0.75, "stable_charges": [1, -1], "transition_levels": [{"charges": "+1/-1", "above_valence_band_eV": 0.56, "below_conduction_band_eV": 0.19}], "formation_energy_with_fermi_level_at_valence_band_top_eV": {"+1": 0.64, "-1": 1.76}, "formation_energy_with_fermi_level_in_mid_gap_eV": 1.02, "growth_for_these_energies": {"favours_the_defect": "most", "chemical_potentials_from_elements_at_0_K_eV": {"F": -3.78, "Se": -1.31}, "in_equilibrium_with": ["the phases into which the crystal would decompose, in its place", "elemental In", "solid InSe from the Materials Project", "solid InF₂ from Alexandria"]}}, "ground_state": {"method": "r²SCAN+rVV10", "program": "our DFT code", "energy_above_hull_meV_per_atom": 6, "magnetic_order": "none"}, "notes_on_the_results": {"notes": ["Aligned by the mean electrostatic potential, HSE06's valence-band top lies 0.15 eV below r²SCAN+rVV10's, and its conduction-band bottom 0.19 eV above r²SCAN+rVV10's, whose gap is 0.41 eV with the supercell's settings. Unless it is said below, a deep level stays put while those edges move, so its depth changes by that edge's shift.", "The level (+1/−1) takes more than one electron at once (negative U), and there the charge 0 lies 0.18 eV higher by a hydrogen-like estimate.", "At a charge of +1, it has 3 In at 2.33 to 2.37 Å, where Se had 3 In at 2.64 Å, and lies 0.9 Å off the site. At a charge of −1, it has 2 In at 2.11 to 2.26 Å, where Se had 3 In at 2.64 Å (of which 1 In is now 3.05 Å away), and lies 1.0 Å off the site.", "These energies put the crystal 6 meV per atom above its competing phases of other formulas, which is within the functional's error, so it is taken as level with them, which narrows the chemical potentials' range or fixes them.", "The remaining notes are on the crystal's structure and ground state.", "In r²SCAN+rVV10, a gap as narrow as this crystal's is often half the real one, or less."]}, "run_times": {"this_property": ["Our DFT code, r²SCAN single point, 2 runs (6 atoms): 4 s (100 k-points) and 13 s (338 k-points) on 4 vCPUs.", "Our DFT code, r²SCAN single point with band energies, 3 runs (6 atoms): from 6 s (98 k-points, bands at 4 k-points) to 8 s (169 k-points, bands at 88 k-points) on 4 vCPUs, summing to 21 s.", "Our DFT code, HSE06 single point (6 atoms, 98 k-points): 21 s on 16 vCPUs (AMD EPYC).", "Our DFT code, r²SCAN DFPT permittivity and Born charges with their ground state (6 atoms, 64 k-points): 5.1 min on 4 vCPUs (AMD EPYC).", "Our DFT code, r²SCAN DFPT Γ-point phonons with their ground state (6 atoms, 64 k-points): 9.5 min on 4 vCPUs (AMD EPYC).", "pydefect, finite-size charge corrections, 10 runs: 2 to 3 s each on 4 vCPUs (Intel Xeon), summing to 24 s.", "Its runs, timed or not, include those on the perfect crystal, and any on an element, but not those behind its hull of competing phases."]}}